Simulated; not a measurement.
{"formula": "V4CH3", "space_group": "R-3m", "property": "Bader charges", "method": {"name": "r²SCAN, with Bader's analysis of the density", "program": "our DFT code", "known_error": "In our tests on over 100 crystals, our DFT code's and VASP's mean charges of an element differed by 0.01 e in the median, and by about 0.3 e at most, in perchlorates, where our DFT code's match a calculation with all the electrons."}, "notes": ["Sites are numbered by element in the order of the structure's list, and are given only where an element's atoms differ by 0.05 e or more.", "A Bader charge is not an oxidation state: in a salt it's usually smaller, and in an alloy it also counts how the atoms share the space.", "Our own script averages the atoms' charges, and gives any maximum of the density on a bond between two like atoms of a non-metal or metalloid to those atoms.", "Electrons between the atoms, as in an electride, count as an atom's unless the density has a maximum there."], "caution": "The crystal's structure or ground state is in some doubt; see the notes after the results.", "values": {"mean_charges_e": {"V": 0.97, "C": -1.77, "H": -0.7}, "charges_of_unlike_sites_e": {"V1": 0.71, "V2": 1.23}, "mean_basin_volumes_Å3": {"V": 9.9, "C": 10.0, "H": 4.8}}, "structure": {"cell": {"a": 2.86, "c": 27.151}, "sites": [["V", "6c", 0, 0, 0.1265], ["V", "6c", 0, 0, 0.3748], ["C", "3a", 0, 0, 0], ["H", "3b", 0, 0, 0.5], ["H", "6c", 0, 0, 0.247]], "relaxed_in": "r²SCAN", "starting_structure": "a calculated one, made by putting other elements into a structure from the Materials Project or the Crystallography Open Database and relaxing it with the learned potential PET-OMat"}, "ground_state": {"method": "r²SCAN", "program": "our DFT code", "energy_above_hull_meV_per_atom": 67, "magnetic_order": "ferromagnetic", "kind_of_order_is_decided_in_this_method": false}, "notes_on_the_results": {"notes": ["The remaining notes are on the crystal's structure and ground state.", "Another structure of this formula, one from Alexandria in space group P2/c, lies 8 meV per atom below the crystal.", "The magnetic order is undecided, since the lowest states are too close to rank with confidence. DFT often gives a metal weak moments that the real one lacks, so this one's may not be real."]}, "run_times": {"this_property": ["Our DFT code, r²SCAN single point with Bader charges (8 atoms, 1,568 k-points, spin-polarised): 78 s on 4 vCPUs (Intel Xeon)."]}}